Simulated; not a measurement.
{"formula": "WAl5", "space_group": "P6_322", "property": "surface energy and work function", "of": {"face": "(1 1 -2 0)", "termination": "3 Al, with W2Al4 at 0.81 Å beneath it as cut"}, "method": {"name": "r²SCAN on a slab", "program": "dft", "known_error": "In our r²SCAN tests, work functions were 0.2 eV too low on average and up to 0.7 (37 faces of 16 crystals), and five elements' mean surface energies within 21% of measurement; compounds' are untested."}, "notes": ["The surface stress is rough: in our test on one face of a metal, it went from 0.8 to 1.9 N/m with the mesh and the thickness.", "The cut breaks 32.2 Al–Al (2.73 to 2.84 Å) and 16.1 W–Al (2.73 to 2.81 Å) bonds per nm², for the two new faces together.", "The slab is bare and stoichiometric. A learned potential (PET-OMat) chose its cut and starting positions, from which r²SCAN relaxed it. A reconstruction may have been missed, and no other thickness was tried.", "The values leave out spin–orbit coupling."], "values": {"surface_energy_J_per_m2": 1.61, "work_function_eV": 4.25, "tensile_surface_stress_averaged_over_directions_N_per_m": 1.3, "outer_atoms_move_out_from_slab_middle_A": {"Al": -0.01}}, "structure": {"cell": {"a": 4.869, "c": 8.831}, "sites": [["W", "2c", "1/3", "2/3", 0.25], ["Al", "2b", 0, 0, 0.25], ["Al", "2d", "1/3", "2/3", 0.75], ["Al", "6g", 0.6629, 0, 0]], "relaxed_in": "r²SCAN", "starting_structure": "a calculated one from the Materials Project", "slab": {"atoms": 60, "thickness_A": 12.2, "surface_cell": {"a": 8.43, "b": 8.83, "gamma": 90.0}}}, "ground_state": {"method": "r²SCAN", "program": "dft", "energy_above_hull_meV_per_atom": 0, "magnetic_order": "none"}, "run_times": {"this_property": ["The learned potential PET-OMat, screening and relaxations of candidate slabs, 3 runs (at most 112 atoms): from 26 s (1 face) to 2.6 min (14 faces) on 16 vCPUs (AMD EPYC), summing to 4.0 min.", "r²SCAN relaxation in a fixed cell, 4 runs (cell with vacuum): from 68 s (24 atoms, 64 k-points, 5 steps) to 4.1 min (36 atoms, 40 k-points, 5 steps) on 16 vCPUs, summing to 11 min.", "r²SCAN single point, 6 runs: from 12 s (12 atoms, 1,323 k-points) to 2.0 min (60 atoms, 49 k-points, cell with vacuum) on 16 vCPUs, summing to 5.5 min.", "r²SCAN single point (12 atoms, 1,152 k-points): 26 s on 4 vCPUs (Intel Xeon).", "Together these used 5.4 vCPU-hours.", "These runs were for 4 cuts of its faces together."]}}